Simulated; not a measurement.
{"formula": "GaF3", "space_group": "Cmcm", "property": "Seebeck coefficient against doping and temperature", "of": {"carriers": "holes"}, "method": {"name": "Boltzmann equation at a constant relaxation time, on HSE06's bands with spin–orbit coupling, as our own script fitted them to its levels and r²SCAN's", "program": "The DFT code and BoltzTraP2 26.3.1", "known_error": "In our only tests with gaps over 1 eV in r²SCAN, on three oxides and TiCoSb, whose gaps reach 2.2 eV, it fell short of all 14 measured coefficients, typically by a third."}, "notes": ["BoltzTraP2 interpolated the bands from 61 k-points that symmetry leaves distinct, and misses further points near the edges by about 1 meV.", "Each mass is that of one parabolic band with as many holes and the same conductivity or Seebeck coefficient.", "The values without an axis are for grains of all orientations side by side.", "While one sign of carrier conducts, the coefficient depends on how the relaxation time changes with energy, and not on its length. The second set of values has scattering in proportion to the density of states, which in doped crystals missed measurements by more, nearly always falling short, and sometimes had the wrong sign.", "Doping only moves the Fermi level in the static crystal's bands, which is crude at 10²¹ per cm³. Phonon drag and polarons are left out, and whether the crystal can be so doped or so heated isn't calculated.", "The remaining notes are on the crystal's structure and ground state.", "The gap of a halide in r²SCAN is typically 25 to 35% too narrow, by our tests."], "caution": "Some of these results are doubtful; see the notes after them.", "structure": {"cell": {"a": 7.204, "b": 12.325, "c": 7.284}, "sites": [["Ga", "4a", 0, 0, 0], ["Ga", "8d", 0.25, 0.25, 0], ["F", "4c", 0, 0.0413, 0.25], ["F", "8f", 0, 0.2841, 0.0512], ["F", "8g", 0.2098, 0.7163, 0.25], ["F", "16h", 0.1862, 0.104, 0.5468]], "relaxed_in": "r²SCAN", "starting_structure": "a calculated one from the Materials Cloud three-dimensional crystals database, as copied in the data set Massive Atomic Diversity"}, "values": {"net_doping_per_cm3": [1e+18, 1e+19, 1e+20, 1e+21], "seebeck_coefficient_microvolt_per_K": {"300 K": [761, 563, 365, 174], "600 K": [845, 647, 449, 254], "900 K": [900, 702, 504, 308]}, "seebeck_coefficient_with_scattering_by_density_of_states_microvolt_per_K": {"300 K": [707, 509, 311, 121], "600 K": [793, 595, 397, 202], "900 K": [848, 650, 451, 255]}, "seebeck_coefficient_by_axis_microvolt_per_K": {"a": {"300 K": [781, 583, 386, 209], "600 K": [897, 698, 500, 306], "900 K": [938, 740, 542, 345]}, "b": {"300 K": [734, 535, 338, 145], "600 K": [828, 629, 431, 238], "900 K": [888, 690, 492, 297]}, "c": {"300 K": [779, 581, 382, 184], "600 K": [835, 637, 438, 240], "900 K": [887, 689, 491, 294]}}, "conductivity_over_relaxation_time_1e18_per_ohm_m_s": {"300 K": [0.0026, 0.026, 0.25, 2.2], "600 K": [0.0015, 0.015, 0.15, 1.4], "900 K": [0.0011, 0.011, 0.11, 1.0]}, "conductivity_over_relaxation_time_by_axis_1e18_per_ohm_m_s": {"a": {"300 K": [0.0011, 0.011, 0.11, 0.99], "600 K": [0.00092, 0.0092, 0.092, 0.91], "900 K": [0.00082, 0.0082, 0.082, 0.81]}, "b": {"300 K": [0.0031, 0.031, 0.3, 2.4], "600 K": [0.0015, 0.015, 0.15, 1.4], "900 K": [0.001, 0.01, 0.1, 0.95]}, "c": {"300 K": [0.0035, 0.035, 0.35, 3.3], "600 K": [0.0021, 0.021, 0.21, 2.0], "900 K": [0.0014, 0.014, 0.14, 1.4]}}, "fermi_level_below_the_valence_band_top_eV": {"300 K": [-0.17, -0.11, -0.05, 0.01], "600 K": [-0.41, -0.29, -0.17, -0.05], "900 K": [-0.67, -0.49, -0.31, -0.13]}, "conductivity_mass_in_electron_masses": {"300 K": [11, 11, 11, 13], "600 K": [19, 19, 19, 20], "900 K": [26, 26, 26, 27]}, "seebeck_mass_in_electron_masses": {"300 K": [8.0, 8.0, 7.9, 7.6], "600 K": [7.6, 7.6, 7.6, 7.5], "900 K": [7.8, 7.8, 7.8, 7.8]}, "highest_power_factor_over_relaxation_time_1e10_W_per_m_K2_s": {"300 K": 6.8, "600 K": 9.1, "900 K": 9.9}, "doping_at_that_power_factor_per_cm3": {"300 K": 9e+20, "600 K": 1e+21, "900 K": 1e+21}, "seebeck_coefficient_at_that_power_factor_microvolt_per_K": {"300 K": 180, "600 K": 254, "900 K": 308}, "gap_of_these_bands_eV": 7.72}, "ground_state": {"method": "r²SCAN", "program": "dft", "energy_above_hull_meV_per_atom": 10, "magnetic_order": "none"}, "notes_on_the_results": {"notes": ["The holes are so heavy that they may hop rather than move in bands, which the calculation assumes.", "The bands are r²SCAN's, corrected by a fit to HSE06's own levels at 38 k-points. Near the edges the fit misses a point that is left out of it by about 4 meV, on average.", "The bands have a gap of 7.72 eV, against a gap of 6.21 eV in r²SCAN with spin–orbit coupling.", "Within 0.3 eV of their top, the valence bands have maxima at Γ (one valley), at Γ (one valley, 0.06 eV lower), at the zone-boundary point k = (0.5, 0.5, 0) (one valley, 0.18 eV lower), at a point near k = (0.32, 0.98, 0.17) (2 valleys, 0.20 eV lower) and further off at other points. Here k is in the reciprocal axes of the conventional cell. Valleys with a barrier of under 15 meV between them count as one.", "The highest power factor is sought among the dopings of 10¹⁷ to 10²¹ per cm³ that give the coefficient the carriers' own sign, and leave the Fermi level within 0.5 eV of the gap. At 600 and 900 K it is still rising at one of those limits.", "The remaining notes are on the crystal's structure and ground state.", "The crystal lies 10 meV per atom above another structure of this formula, a measured one (COD 8100893) in space group R-3c."]}, "run_times": {"this_property": ["r²SCAN+SOC single point with band energies, 4 runs (24 atoms, 36 k-points): from 15 s (bands at 5 k-points) to 33 s (bands at 50 k-points) on 16 vCPUs (AMD EPYC), summing to 87 s.", "Gaussian-process model of a hybrid's correction to the bands, 3 runs: 1 s each on 4 vCPUs (AMD EPYC), summing to 3 s.", "HSE06+SOC single point with band energies, 5 runs (24 atoms, 3×3×3 k-mesh, bands at 6 k-points, light settings): 94 s to 2.0 min each on 32 vCPUs (AMD EPYC), summing to 8.7 min.", "BoltzTraP2, band interpolation and Boltzmann transport (24 atoms, 30 bands, 61 irreducible k-points): 8 s on 4 vCPUs (AMD EPYC).", "BoltzTraP2, band interpolation and search for valleys (24 atoms, 30 bands, 61 irreducible k-points): 3 s on 4 vCPUs (AMD EPYC).", "Together these used 5.1 vCPU-hours."]}}